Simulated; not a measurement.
{"formula": "Pb5(PO4)3Cl", "space_group": "P6_3/m", "property": "surface energy and band edges", "of": {"face": "(1 1 -2 2)", "terminations": ["O, with O (out of PbPO2) at 0.28 Å, PbO (out of PbO2) at 0.50 Å, O (out of PO2) at 0.77 Å, P at 0.99 Å, half a plane of Pb6O2Cl2 at 1.13 Å, PO (out of PO2) at 1.60 Å, O (out of PbO2) at 1.77 Å, PbPO (out of PbPO2) at 1.99 Å, 2 O at 2.15 Å and O at 2.45 Å beneath it as cut", "O, with O (out of PbPO2) at 0.28 Å, PbO (out of PbO2) at 0.51 Å, O (out of PO2) at 0.77 Å, P at 0.99 Å, half a plane of Pb6O2Cl2 at 1.13 Å, PO (out of PO2) at 1.60 Å, O (out of PbO2) at 1.77 Å, PbPO (out of PbPO2) at 1.99 Å, 2 O at 2.15 Å and O at 2.45 Å beneath it as cut"]}, "method": {"name": "r²SCAN on a slab", "program": "dft"}, "notes": ["The cut isn't flat, but goes round some atoms.", "The cut breaks 11.1 Pb–O (2.59 to 2.64 Å) and 4.6 Pb–Cl (3.12 Å) bonds per nm², for the two new faces together.", "The slab's two sides differ, so its energy and stress are their means, and any pair of numbers is in the order of the terminations.", "The slab is bare and stoichiometric. A learned potential (PET-OMat) chose its cut and starting positions, from which r²SCAN relaxed it, with its middle held.", "The values leave out spin–orbit coupling.", "The remaining notes are on the crystal's structure and ground state.", "The gap in r²SCAN is typically 20 to 30% too narrow, by our tests.", "With spin–orbit coupling a gap in r²SCAN is usually too narrow, so it needn't be nearer the real one than the gap without."], "caution": "Some of these results are doubtful; see the notes after them.", "structure": {"cell": {"a": 10.041, "c": 7.312}, "sites": [["Pb", "4f", "1/3", "2/3", 0.0053], ["Pb", "6h", 0.257, 0.0108, 0.25], ["P", "6h", 0.4108, 0.3778, 0.25], ["O", "6h", 0.1417, 0.6549, 0.25], ["O", "6h", 0.5279, 0.1186, 0.25], ["O", "12i", 0.0889, 0.3612, 0.5798], ["Cl", "2b", 0, 0, 0]], "relaxed_in": "r²SCAN", "starting_structure": "a measured one from the Crystallography Open Database", "slab": {"atoms": 168, "thickness_A": 11.8, "surface_cell": {"a": 12.42, "b": 17.39, "gamma": 90.0}}}, "values": {"mean_surface_energy_J_per_m2": null, "ionisation_energy_eV": null, "electron_affinity_eV": null}, "ground_state": {"method": "r²SCAN", "program": "dft", "energy_above_hull_meV_per_atom": 0, "magnetic_order": "none"}, "notes_on_the_results": {"notes": ["More than 3.5 Å below the face, neighbouring atoms move 0.5 Å against each other as the slab relaxes, so it may no longer be a piece of this crystal. So its figures are unreliable, and none is given as a value.", "The remaining notes are on the crystal's structure and ground state.", "The ground state's band edges weren't searched for again with spin–orbit coupling, so its gap with that may be too wide."], "on_the_method": {"known_error": "None applies, since it gives no value."}}, "run_times": {"this_property": ["The learned potential PET-OMat, first guess at the structure, which DFT may not use (42 atoms): 14 s on 4 vCPUs (Intel Xeon).", "The learned potential PET-OMat, screening and relaxations of candidate slabs, 8 runs: from 11 s (at most 128 atoms) to 16 min (at most 200 atoms, 6 faces) on 16 vCPUs, summing to 44 min.", "r²SCAN single point, 17 runs: from 22 s (42 atoms, 324 k-points) to 4.6 min (168 atoms, 4 k-points, cell with vacuum) on 16 vCPUs, summing to 31 min.", "r²SCAN single point, 4 runs (42 atoms): from 40 s (16 k-points) to 1.9 min (32 k-points) on 4 vCPUs (Intel Xeon), summing to 4.2 min.", "r²SCAN relaxation in a fixed cell, 7 runs (cell with vacuum): from 87 s (126 atoms, 6 k-points, 9 steps) to 3.0 min (252 atoms, 2 k-points, 10 steps) on 16 vCPUs, summing to 16 min.", "r²SCAN single point with band energies, 3 runs (cell with vacuum): from 2.7 min (126 atoms, 6 k-points, bands at 14 k-points) to 8.8 min (252 atoms, 4 k-points, bands at 10 k-points) on 16 vCPUs (Intel Xeon), summing to 20 min.", "r²SCAN single point with band energies (42 atoms, 12 k-points, bands at 1 k-point): 16 s on 4 vCPUs (Intel Xeon).", "HSE06 single point with band energies (42 atoms, 12 k-points, bands at 2 k-points): 45 s on 16 vCPUs (AMD EPYC).", "HSE06 single point, 3 runs (cell with vacuum): from 93 s (84 atoms, 4 k-points) to 12 min (168 atoms, 2 k-points) on 16 vCPUs, summing to 23 min.", "Together these used 36 vCPU-hours.", "These runs were for 6 cuts of its faces together."]}}